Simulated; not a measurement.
{"formula": "Bi(TeO3)F", "space_group": "Pca2_1", "property": "band gap under pressure", "method": {"name": "r²SCAN, from cells of slightly less and more volume with the shape and atoms relaxed, at 0 K", "program": "dft", "known_error": "In our tests of r²SCAN on nine mostly stiff crystals without moments, the gap's dE/d ln V was on average 1.0 eV from the measured one and its dE/dP 7 meV per GPa, though a soft crystal's error per GPa can be many times that."}, "notes": ["The slopes leave out spin–orbit coupling, which can change them.", "The remaining notes are on the crystal's structure and ground state.", "With spin–orbit coupling a gap in r²SCAN is usually too narrow, so it needn't be nearer the real one than the gap without."], "caution": "Some of these results are doubtful; see the notes after them.", "structure": {"cell": {"a": 6.718, "b": 7.147, "c": 7.597}, "sites": [["Bi", "4a", 0.1512, 0.1601, 0], ["Te", "4a", 0.1893, 0.6453, 0.1773], ["O", "4a", 0.0582, 0.2309, 0.7041], ["O", "4a", 0.0871, 0.4667, 0.0174], ["O", "4a", 0.2042, 0.8239, 0.5195], ["F", "4a", 0.0748, 0.1579, 0.3124]], "relaxed_in": "r²SCAN", "starting_structure": "a guess, made by putting other elements into another crystal's structure, and relaxing or resizing it with learned potentials"}, "values": {"gap_slope_with_pressure_meV_per_GPa": 9.0, "gap_slope_with_log_volume_eV": -0.54, "least_direct_gap_slope_with_log_volume_eV": -0.48, "hydrostatic_bulk_modulus_GPa": 60.1}, "ground_state": {"method": "r²SCAN", "program": "dft", "energy_above_hull_meV_per_atom": 0, "band_gap_eV": 3.78, "band_gap_with_spin_orbit_eV": 3.29, "magnetic_order": "none"}, "notes_on_the_results": {"notes": ["With 2% less and more volume (steps of 0.02 in ln V), and the shape and atoms relaxed, the pressure changes by +1.30 and −1.10 GPa, which is a bulk modulus of 60.1 GPa. Each 1% of volume changes a by 0.36%, b by 0.30% and c by 0.34%.", "The r²SCAN gap changes by +12 meV when squeezed and by −10 meV when stretched, so dE/d ln V is −0.54 eV and dE/dP is 9.0 meV per GPa.", "The least direct gap changes by +13 meV when squeezed and by −6 meV when stretched, so its dE/d ln V is −0.48 eV and its dE/dP is 7.9 meV per GPa. The two sides differ, so that slope is rough.", "A slope of under 1 eV in the volume is within the method's error, so even its sign is unsure.", "The remaining notes are on the crystal's structure and ground state.", "Without spin–orbit coupling, a wide gap in r²SCAN of an oxide of Bi is typically within about 10% of the measured edge of absorption."]}, "run_times": {"this_property": ["r²SCAN relaxation in a fixed cell, 6 runs (24 atoms, 120 k-points): from 20 s (1 step) to 66 s (8 steps) on 16 vCPUs (AMD EPYC), summing to 4.9 min.", "r²SCAN single point with band energies, 3 runs (24 atoms, 36 k-points): from 13 s (bands at 49 k-points) to 21 s (bands at 50 k-points) on 16 vCPUs, summing to 53 s.", "Together these used 92 vCPU-minutes."]}}